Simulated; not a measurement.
{"formula": "K2Ca6Si4O15", "space_group": "P2/c", "property": "point defect", "of": {"defect": "F on O's site", "site": ["O", "4g", 0.2935, 0.4937, 0.9867]}, "method": {"name": "r²SCAN supercell at one k-point, searched from several starting structures in PBEsol, corrected for its size, and set against HSE06's band edges", "program": "VASP 6.6.1, with our DFT code for the band edges and the permittivity, and pydefect 0.10.1 for the correction"}, "notes": ["The remaining notes are on the crystal's structure and ground state.", "The gap in r²SCAN is typically 20 to 30% too narrow, by our tests."], "caution": "Some of these results are doubtful; see the notes after them.", "values": {"host_band_gap_eV": 6.66, "stable_charges": [1, -1], "transition_levels": [{"charges": "+1/-1", "above_valence_band_eV": 5.5, "below_conduction_band_eV": 1.16}], "formation_energy_with_fermi_level_at_valence_band_top_eV": {"+1": -2.87, "0": 2.86, "-1": 8.12}, "formation_energy_with_fermi_level_in_mid_gap_eV": 0.46, "growth_for_these_energies": {"favours_the_defect": "most", "chemical_potentials_from_elements_at_0_K_eV": {"F": -5.5, "O": -4.89}, "in_equilibrium_with": ["elemental Si", "solid Ca₂SiO₄ from the Materials Project", "solid KF from the Materials Project", "solid K₂Ca₃Si₃O₁₀ from the Materials Project"]}, "capture_of_a_carrier": {"charge_before": -1, "captures": "hole", "zero_phonon_line_eV": 5.26, "relaxation_energy_eV": 1.45, "mean_phonon_energy_meV": 73, "huang_rhys_factor": 19.8, "classical_barrier_to_nonradiative_capture_eV": 2.49, "emission_peak_if_radiative_eV": 3.81, "emission_width_at_300_K_eV": 0.82}}, "structure": {"cell": {"a": 7.381, "b": 5.544, "c": 17.156, "beta": 90.33}, "sites": [["K", "4g", 0.0265, 0.2474, 0.417], ["Ca", "2e", 0, 0.7034, 0.25], ["Ca", "2f", 0.5, 0.6505, 0.25], ["Ca", "4g", 0.2455, 0.261, 0.5909], ["Ca", "4g", 0.4898, 0.2342, 0.4194], ["Si", "4g", 0.2241, 0.2114, 0.2369], ["Si", "4g", 0.2673, 0.2492, 0.9341], ["O", "2e", 0, 0.2574, 0.25], ["O", "4g", 0.0726, 0.252, 0.8876], ["O", "4g", 0.2464, 0.072, 0.7156], ["O", "4g", 0.2751, 0.0256, 0.9979], ["O", "4g", 0.2732, 0.3903, 0.1646], ["O", "4g", 0.2935, 0.4937, 0.9867], ["O", "4g", 0.3224, 0.3141, 0.3129], ["O", "4g", 0.4473, 0.2075, 0.8806]], "relaxed_in": "r²SCAN", "starting_structure": "a calculated one from the Open Quantum Materials Database"}, "ground_state": {"method": "r²SCAN", "program": "our DFT code", "energy_above_hull_meV_per_atom": 0, "magnetic_order": "none"}, "notes_on_the_results": {"notes": ["Charges from +1 to −1 were calculated, in a supercell of 108 atoms whose images lie 9.2 Å apart. There, at one mean-value k-point, away from Γ, VASP relaxed twelve defect structures with PBEsol, and then, with r²SCAN, the best at each charge that the defect held. A relaxation stops, often at its first step in the second functional, once it is predicted to gain under 4 meV more in the first or 8 meV in the second, and that gain is counted. One that runs out of steps may have up to 50 meV left. The size correction (after Kumagai and Oba) uses a static permittivity of 8.8 to 10.5 by axis. Of three sites it is on the one that is lowest at a charge of +1, by 0.04 and 1.30 eV in PBEsol. Its other charges were started only there, and on another site its levels may differ. Of the eight sites that O has, only three were calculated.", "Aligned by the mean electrostatic potential, HSE06's valence-band top lies 0.80 eV below r²SCAN's, and its conduction-band bottom 0.21 eV above r²SCAN's, whose gap is 5.65 eV with the supercell's settings. Unless it is said below, a deep level stays put while those edges move, so its depth changes by that edge's shift.", "The level (+1/−1) takes more than one electron at once (negative U), and there the charge 0 lies 0.24 eV higher.", "At a charge of +1, it has 1 Si at 1.73 Å and 2 Ca at 2.45 to 2.56 Å, where O had 1 Si at 1.64 Å and 2 Ca at 2.28 to 2.39 Å. At a charge of −1, it has 3 Ca at 2.12 to 2.39 Å and 1 K at 2.76 Å, where O had 1 Si at 1.64 Å, 2 Ca at 2.28 to 2.39 Å and 1 K at 2.71 Å (of which 1 Si is now 2.84 Å away), and lies 0.4 Å off the site, and one Si atom has moved 0.8 Å away from the defect's site.", "At a charge of −1 the defect can capture a hole from the valence-band top, which frees 5.26 eV. The atoms then move, by 2.8 amu^½ Å in mass-weighted distance, and give 1.45 eV to phonons, so the emission peaks at 3.81 eV. Of that relaxation, 0.30 eV is the correction for the cell's size, mostly for the ions' polarisation beyond it. The motion and its forces are only those within the cell. By the forces that set off that motion, the phonons' mean energy is 73 meV, and so the Huang–Rhys factor is 20. That makes the band 0.77 eV wide at half its height in the cold, and 0.82 eV at 300 K. The two states' parabolas cross 2.5 eV up, which is the classical barrier to capture without light. Any error in HSE06's gap passes into these energies. This capture is at the level (0/−1), 5.26 eV above the valence-band top and 1.40 eV below the conduction-band bottom. That isn't among the levels above, since the state at a charge of 0 misses being stable by 0.24 eV where it comes nearest. In that state, with one unpaired electron and 34% of the atoms' spin on one Si, it has 3 Ca at 2.17 to 2.50 Å, 1 Si at 2.53 Å, 1 O at 2.62 Å and 1 K at 2.73 Å, where O had 1 Si at 1.64 Å, 3 Ca at 2.28 to 2.68 Å, 1 O at 2.67 Å and 1 K at 2.71 Å, and lies 0.3 Å off the site. Stiff modes rule the phonons' mean energy, so the Huang–Rhys factor is a lower bound. The hole is taken from its band's edge, though by this method it first traps itself in this crystal, by 0.96 eV, which would lower the zero-phonon line by as much. In our tests in GaN, this method's emission peaks were 0.15 to 0.9 eV too low.", "F₂ and O₂ are taken as no richer than at 1000 K and 1 bar, and all else is at 0 K. With the Fermi level less than 2.87 eV above the valence-band top its energy is below zero, so it would form until it had pushed the Fermi level back.", "Only the nearest neighbours are listed, so longer bonds may be left out. HSE06 often makes so wide a gap too narrow, by a few tenths of an eV or, in the widest, by over 2 eV, so levels may lie further from one edge or both than is given, and one just inside the true gap may be missed. The edges' error also passes into the formation energies of charged states, and of those with a shallow or localised carrier."], "on_the_method": {"known_error": "Twenty donors' levels were 0.15 eV from measured ones on average, but the seven deeper than 0.1 eV were 0.4 off and the worst 1.4; formation energies were 0.5 eV off for Schottky and Frenkel pairs, nearly all in halides, and a like calculation of neutral oxygen vacancies was 0.8 eV off."}}, "run_times": {"this_property": ["Our DFT code, r²SCAN single point (54 atoms, 12 k-points): 25 s on 4 vCPUs (AMD EPYC).", "Our DFT code, HSE06 single point with band energies (54 atoms, 8 k-points, bands at 3 k-points): 7.2 min on 16 vCPUs (AMD EPYC).", "Our DFT code, r²SCAN single point with band energies (54 atoms, 24 k-points, bands at 4 k-points): 17 s on 16 vCPUs (AMD EPYC).", "Our DFT code, r²SCAN DFPT Γ-point phonons, permittivity and Born charges with their ground state (54 atoms, 12 k-points, further k-points of its own for the field's response): 3.1 min on 16 vCPUs (AMD EPYC).", "pydefect, finite-size charge corrections, 12 runs: 2 to 6 s each on 4 vCPUs, summing to 47 s.", "Its runs, timed or not, include those on the perfect crystal, and any on an element, but not those behind its hull of competing phases."]}}